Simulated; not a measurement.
{"property": "core-level binding energies and their shifts (XPS)", "surface": "hydroxylated hexagonal La₂O₃(0001), with 10.0 OH per nm²", "species": "EtSH (ethanethiol), after a reaction on the surface. It is split into C2H5S (bonded to the surface's La) and H (bonded to the surface's O). Within the adsorbate 1 S–H bond opened.", "structure_from": "r²SCAN+rVV10 in our DFT code relaxed it, after a search with a learned potential. That search was for the whole adsorbate and met this product on the way, so other products may lie lower, and the barrier to it wasn't calculated. In that functional it lies at -1.17 eV from the clean slab and the free adsorbate.", "series": ["Core levels of the products of the adsorption of EtSH on hydroxylated crystalline oxides, changing the oxide", "Core levels of the products of the adsorption of EtSH on hexagonal La₂O₃(0001), changing how the surface is ended"], "slab": "The slab was cut from the bulk crystal, with 2 layers of five planes, of which the lowest is held. Water was split on it, at places that were sought with the learned potential PET-MAD and ranked in r²SCAN+rVV10. Its top layer is an oxyhydroxide, with one OH in twelve buried. Its back is bare and relaxed. Here its cell has 60 O, 36 La, 18 H, 2 C and S in all, on 1.20 nm², which makes 0.83 of the added species per nm². The ending has many forms. This is the lowest that a search found in this cell, and an adsorbate may bring about a lower one. The clean face is metastable, as a rearranged form of a slab of 108 atoms lies about 0.2 eV lower in r²SCAN+rVV10.", "definition": "A binding energy is the energy that takes one electron out of that atom's core shell, with the other electrons relaxed and the nuclei held, as in the main line of an X-ray photoelectron spectrum (XPS). It counts from the clean face's vacuum level, with the substrate's own lines held where they are on the clean face, as spectra are aligned in practice. A measured spectrum counts from the sample's Fermi level, and so lies several eV lower, so it's the distances between the lines here, the substrate's included, that compare with one. A shift is this line less the other, so that a positive one is a higher binding energy. Its initial-state part is the change in the depth of the shell's Kohn–Sham level without a hole, and its final-state part is the rest, which is negative where the hole is better screened. Satellites, multiplets and vibrations are left out.", "method": "Plane-wave PAW DFT in VASP 6.6.1, in r²SCAN, HSE06 and PBEsol, all on that one structure, with a cutoff of 450 eV, real-space projectors, Gaussian smearing of 0.05 eV, the Γ point, and the Coulomb kernel cut off across the vacuum. The PAW files are O, La, H, C and S_GW. Each energy is the difference of two self-consistent total energies, with and without the hole (ΔSCF). The hole is spherical and has no spin, and the rest of the core is frozen. The runs have no spin. The electron leaves the slab. Our own classical correction turns the thin slab, with a hole in every cell, into a thick solid with one hole. It treats the hole as a charge in a layered dielectric (after Komsa and Pasquarello, Phys. Rev. Lett. 110, 095505, 2013), whose permittivity is the slab's own answer to a field in r²SCAN. With a hole the bands' fillings are held, with few or no empty bands, so VASP's warnings of too few bands and of their order are expected. The energy is minimised until a step gains under 3 meV, or for at most 16 steps (twice, if those still gain over 30), in PBEsol from the ground state's orbitals, and then in each other functional from the last one's. That aims at the state which grows out of the ground state, though where the hole pulls an empty level down, electrons can drift into it. Charges are Bader's, from critic2, and count the hole's own. They're only a rough guide to a shift, since a hole makes its atom's basin swell, and the border between two atoms of one element moves easily. So a species' gain of Bader electrons overstates what the hole draws from the slab, most of all where its atom is bonded to the surface. A bond here is a distance within about 0.4 Å of the sum of two covalent radii.", "scale": "The calculation gives only differences, so each functional is made to match one measured line of each element, which no shift depends on: S 2p3/2 at 170.2 eV in H2S gas (as given by Jolly, 1980); C 1s at 290.84 eV in CH4 gas (as given by Wang and Chong, 2025); O 1s at 539.9 eV in H2O gas (as given by Ozaki et al., 2016).", "known_errors": "Our lab check was on OH, water and small molecules on oxides, half of them on TiO₂. r²SCAN missed 14 measured shifts between two lines of one element in one sample by 0.30 eV on average, or 11% of their mean size (HSE06 by 0.31 eV and PBEsol by 0.29 eV), and by 1.1 at most, and had the right sign in 14 of the 14 of 0.2 eV or more. It missed 4 distances between lines of unlike elements by 0.34 eV on average, or 0.16% (HSE06 by 0.26 eV and PBEsol by 0.53 eV), and by 0.5 at most. That met our own marks. It had no case like this one, with such a species on this sort of substrate, so these values' errors may be larger. On the molecules by which we chose the PAW files, r²SCAN's shifts differed on average from those of all-electron PySCF, whose whole core relaxes, by 0.29 eV for S (6%; 6 molecules; 0.05 eV in the final-state part alone), 0.05 eV for C (1%; 10 molecules; 0.03 eV in the final-state part alone) and 0.03 eV for O (2%; 8 molecules; 0.05 eV in the final-state part alone). In tests on a few insulators and semiconductors, a line moved by 0.03 eV on average and 0.16 at most with the holes twice as far apart, at the same coverage (21 holes, in PBEsol); by 0.03 eV on average and 0.10 at most with a thicker slab (9 holes, in PBEsol); by 0.01 eV on average and 0.08 at most with a finer k-mesh (15 holes, in PBEsol); by 0.03 eV on average and 0.13 at most with a cutoff of 600 eV and exact projectors (9 holes, in r²SCAN). Between our thin slabs of one compound, the distance of the substrate's own lines from each other varies by up to about 0.4 eV (0.7 in SrTiO₃). No shift of a surface species from a free molecule was checked against measurements, and such a one also has the error of the face's vacuum level. The lines are for this coverage, and include the field of the species in the other cells. In three PBEsol tests outside metals, a quarter of the coverage moved a line by 0.14 to 0.37 eV, or 14 to 27% of the species' change to the vacuum level. A line also depends on its structure: bonds 0.02 Å shorter moved one molecule's Hf 4f by 0.22 eV.", "not_calculated": "La's line, which charge transfer splits in two.", "substrate": {"about": "Its own lines are of a hole on one atom near the clean slab's middle, which is only 6 Å under its outermost atoms, moved by their initial-state shifts to the mean of that element's atoms there.", "doubt": "The energy of the hole in O was slow to settle, so such a line, and the shifts from it, are less sure.", "binding_energy_eV": {"O 1s": {"r²SCAN": 532.08, "HSE06": 532.0, "PBEsol": 532.34}}, "standard_deviation_of_those_atoms'_levels_in_r²SCAN_eV": {"O": 0.11}, "electronic_permittivity_in_the_slab's_middle_in_r²SCAN": 4.2, "change_of_the_vacuum_level_from_the_clean_face's_in_r²SCAN_eV": 0.59}, "lines": [{"line": "S 2p3/2", "atom": "S1", "which_is": "S in C2H5S, bonded to C, and to La of the surface", "atoms_like_it_with_itself": 1, "bond_lengths_ang": {"C": [1.83], "surface La": [3.19]}, "hydrogen_bonds": ["accepted from O, 2.45 Å from the H", "accepted from O, 2.50 Å from the H", "accepted from O, 2.09 Å from the H", "accepted from O, 2.31 Å from the H"], "height_over_the_clean_face's_outermost_heavy_atom_ang": 1.5, "doubt": "Its energy was slow to settle, as La₂O₃'s is without a hole too, and so is a little less sure.", "binding_energy_eV": {"r²SCAN": 164.84, "HSE06": 164.85, "PBEsol": 165.02}, "shifts": [{"from": "free EtSH's S bonded to H and C", "eV": {"r²SCAN": -4.33, "HSE06": -4.34, "PBEsol": -4.2}, "initial-state_part_in_r²SCAN_eV": -2.41, "final-state_part_in_r²SCAN_eV": -1.92}], "in_r²SCAN": {"bader_charge_without_and_with_the_hole_e": [-0.67, -0.34], "species'_gain_of_bader_electrons_with_the_hole": 0.23, "correction_for_the_hole's_images_already_included_eV": 3.3}}, {"line": "C 1s", "atom": "C2", "which_is": "C in C2H5S, bonded to 2 H, C and S", "atoms_like_it_with_itself": 1, "bond_lengths_ang": {"H": [1.09, 1.09], "C": [1.52], "S": [1.83]}, "height_over_the_clean_face's_outermost_heavy_atom_ang": 2.4, "doubt": "Its energy was slow to settle, as La₂O₃'s is without a hole too, and so is a little less sure.", "binding_energy_eV": {"r²SCAN": 289.08, "HSE06": 289.09, "PBEsol": 289.09}, "shifts": [{"from": "free EtSH's C bonded to 2 H, C and S", "eV": {"r²SCAN": -2.46, "HSE06": -2.46, "PBEsol": -2.49}, "initial-state_part_in_r²SCAN_eV": -1.15, "final-state_part_in_r²SCAN_eV": -1.31}], "in_r²SCAN": {"bader_charge_without_and_with_the_hole_e": [-0.03, -1.08], "species'_gain_of_bader_electrons_with_the_hole": 0.15, "correction_for_the_hole's_images_already_included_eV": 3.41}}, {"line": "C 1s", "atom": "C3", "which_is": "C in C2H5S, bonded to 3 H and C", "atoms_like_it_with_itself": 1, "bond_lengths_ang": {"H": [1.09, 1.09, 1.1], "C": [1.52]}, "height_over_the_clean_face's_outermost_heavy_atom_ang": 2.0, "doubt": "Its energy was slow to settle, as La₂O₃'s is without a hole too, and so is a little less sure.", "binding_energy_eV": {"r²SCAN": 288.81, "HSE06": 288.84, "PBEsol": 288.77}, "shifts": [{"from": "free EtSH's C bonded to 3 H and C", "eV": {"r²SCAN": -2.09, "HSE06": -2.07, "PBEsol": -2.15}, "initial-state_part_in_r²SCAN_eV": -0.82, "final-state_part_in_r²SCAN_eV": -1.27}], "in_r²SCAN": {"bader_charge_without_and_with_the_hole_e": [0.04, -1.09], "species'_gain_of_bader_electrons_with_the_hole": 0.11, "correction_for_the_hole's_images_already_included_eV": 3.37}}, {"line": "O 1s", "atom": "O4", "which_is": "surface O bonded to 2 H and 2 La", "atoms_like_it_with_itself": 1, "bond_lengths_ang": {"H": [1.0, 1.01], "La": [2.58, 2.82]}, "hydrogen_bonds": ["donated to O, 1.60 Å from the H", "donated to S, 2.09 Å from the H"], "height_over_the_clean_face's_outermost_heavy_atom_ang": 0.1, "doubt": "Its energy was slow to settle, as La₂O₃'s is without a hole too, and so is a little less sure.", "binding_energy_eV": {"r²SCAN": 535.98, "HSE06": 535.97, "PBEsol": 535.9}, "shifts": [{"from": "the substrate's own line", "eV": {"r²SCAN": 3.9, "HSE06": 3.96, "PBEsol": 3.57}, "initial-state_part_in_r²SCAN_eV": 2.23, "final-state_part_in_r²SCAN_eV": 1.67}], "in_r²SCAN": {"bader_charge_without_and_with_the_hole_e": [-1.38, -0.86], "correction_for_the_hole's_images_already_included_eV": 3.09}}], "agreement_of_the_functionals": {"shifts_whose_sign_they_agree_on": 4, "shifts_whose_sign_they_disagree_on": 0, "their_mean_span": "0.16 eV, or 5% of the shifts' mean size"}, "clean_face's_top_atoms'_binding_energies_in_r²SCAN_eV": ["O bonded to H and 2 La, 0.0 Å deep: 534.17", "O bonded to H and 3 La, 0.3 Å deep: 534.66", "O bonded to 4 La, 2.4 Å deep: 532.16", "O bonded to 6 La, 3.3 Å deep: 531.82", "O bonded to 5 La, 3.2 Å deep: 531.90"], "structure": {"about": "In Å, with z along the outward normal. The atoms with lines are numbered, and the rest of the species and the slab's nearest atoms follow.", "cell_ang": [[11.786, 0.0, 0.0], [-5.893, 10.207, 0.0], [0.0, 0.0, 26.0]], "atoms": ["S1 0.00 0.00 0.00", "C2 1.43 -0.67 0.93", "C3 2.73 -0.01 0.51", "O4 -2.06 -1.81 -1.34", "H 3.58 -0.39 1.10", "H 2.94 -0.21 -0.54", "H 2.68 1.07 0.64", "H 1.49 -1.75 0.77", "H 1.24 -0.51 1.99", "H -1.48 -1.30 -0.70", "H -3.02 -1.82 -1.06", "H 0.43 2.08 -0.90", "H 0.62 -1.88 -1.44", "H 4.41 2.24 -0.73", "H -1.73 1.18 -1.36", "O -4.56 -1.73 -1.47", "La -1.30 -3.47 -3.16", "O 4.23 -2.02 -2.19", "H 4.29 -2.50 -1.35", "H -3.37 -4.24 -0.88", "La -3.41 -0.40 -3.37", "O 0.76 -2.09 -2.37", "O -3.34 -4.54 -1.79", "O -3.36 -2.73 -4.02", "O 4.35 2.33 -1.68", "O 0.54 2.60 -1.72", "O -1.86 1.20 -2.32", "La 4.46 0.11 -3.31", "La 0.39 0.23 -3.16", "H -5.21 -1.29 -0.91", "O -1.20 -0.94 -4.58", "O 2.44 1.13 -3.70", "H 0.47 -4.68 -0.85"]}, "run_times": ["the ground state of a slab in VASP, in PBEsol and then r²SCAN and then HSE06, with its answer to a field (117 atoms): 4,351 s on 16 vCPUs (Intel Xeon).", "a core hole of a slab in VASP, in PBEsol and then r²SCAN and then HSE06, 4 runs (117 atoms): 2,039 to 2,563 s each on 16 vCPUs (AMD EPYC)."]}